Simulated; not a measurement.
{"material": "amorphous SiO₂/largely crystalline HfO₂ with an oxide layer of 75% Po and 25% Ga", "family": "dipole layers between amorphous silica and largely crystalline hafnia", "design": {"dopant": "Po", "codopant": "Ga", "share": 25}, "added_cations_1e14_per_cm2": {"Ga": 1.81, "Po": 5.44}, "method": "Learned potentials made this structure. NEP89 quenched the two films, and PET-MAD relaxed them, and then, with every mass set to 25 u, melted the middle of the stack at 5000 K, held it at 3200 K for 4.5 ps, cooled it to 1400 K in 9 ps and then to 100 K, and relaxed it. r²SCAN at 500 eV (PAW, Γ point, dipole correction) then relaxed it for up to 12 steps, towards 0.12 eV/Å. Atoms tagged 0 stayed where the potentials put them, and those tagged 2 moved as one body. The undoped stacks' and crystalline oxides' values were calculated beforehand in the DFT code, with the same PAW files. A threshold shift is the vacuum step of a blank, which is the same stack with a layer of HfO₂, less this stack's.", "check_against_measurements": "This method missed its check: for six elements, differences between mean shifts were 0.32 V off, where 0.25 was allowed and predicting no change gives 0.44. That supports a large change's direction, and not its size. The other quantities are unchecked. No measured shift was compared for Ga. No measured shift was compared for Po.", "limits": "There is no silicon channel, gate metal or fixed charge, and the layer was put at the interface by hand. The potentials have no explicit long-range electrostatics. PET-MAD's energies favour large dipoles more than r²SCAN's do, so it probably exaggerates differences between layers. The slab's free faces can set its gap. The melt's height is fixed by an assumed volume for each oxide, which the added thickness mostly repeats.", "note": "This is one small glass. Its step scatters from glass to glass by 0.6 to 1.2 V, depending on the layer, so only the mean of many is a prediction. A state's shares are as the DFT code divides it among the atoms, and another division would give other shares.", "zero_of_the_shifts": "The blank only adds HfO₂ to HfO₂, which should shift nothing, yet its vacuum step lies 0.26 ± 0.05 V from that of the stack with no layer, for an unknown cause. So the zero of these shifts is unsure by about that much, and those from the blank were mostly more negative than the measured ones.", "threshold_shift_of_all_cells_V": {"mean": -0.705, "standard_error": 0.066, "cells": 123, "mean_from_the_stack_with_no_layer": -0.446}, "r2SCAN": {"vacuum_step_hafnia_less_silica_eV": -0.064, "slab_gap_eV": 2.55, "highest_filled_state_shares": {"O": 0.95, "Si": 0.0, "Hf": 0.05, "Ga": 0.0, "Po": 0.0}, "lowest_empty_state_shares": {"O": 0.47, "Si": 0.0, "Hf": 0.06, "Ga": 0.01, "Po": 0.46}, "threshold_shift_V": -0.732, "largest_force_left_eV_per_angstrom": 0.699, "dopants": {"Ga": {"effective_coordination_number": 3.93, "oxygen_bond_angstrom": 1.877, "share_of_its_oxygens_on_Si": 0.12, "share_of_its_oxygens_on_Hf": 0.75}, "Po": {"effective_coordination_number": 3.57, "oxygen_bond_angstrom": 2.079, "share_of_its_oxygens_on_Si": 0.38, "share_of_its_oxygens_on_Hf": 0.62}}, "Si_O_Si_bridges": 40, "oxygens_on_one_Si": 16, "O_O_bonds": 0}, "structure_from_the_learned_potentials": {"cell_angstrom": [10.5, 10.5, 29.0], "elements": "O Si O O Si O O O Si O O O Si Si O O Si O O Si Si Si O O O O O O O Si Si O O Si O Si Si O Si O O O O O O O Si O O Si O Si O Si O Si O O O Si O O O Si O O Si Si O O O O O O Hf O O Hf O Hf O Hf O O Hf O O O O O O Hf O O Hf Hf O O Hf O Hf O O O O O O Hf Hf Hf O Hf O Hf Hf O Hf O O O O Hf O O O Hf Hf O O Hf O O O Hf O O Hf O O O Hf O O O O O O O O O O O Ga Po Po O Po Po O Ga Po O O O Po O O", "tags": "11101001111001111000000001101101110011010000100011111010011010010000101122212222121121212211212111112211211111222112112211221221122212111222122111111111111111111111111", "positions_angstrom": [[7.349, 8.265, 15.854], [0.754, 8.664, 10.889], [6.001, 6.191, 8.934], [5.727, 4.44, 7.186], [4.683, 7.108, 11.724], [9.86, 3.636, 5.786], [4.069, 10.345, 7.525], [7.678, 8.122, 10.434], [1.961, 0.926, 10.723], [6.941, 3.897, 9.582], [6.266, 6.829, 12.053], [3.89, 1.062, 5.182], [5.192, 7.603, 5.97], [5.665, 1.703, 11.045], [0.621, 5.357, 10.073], [3.145, 5.817, 9.019], [1.584, 6.306, 9.162], [2.062, 2.992, 5.535], [9.553, 6.292, 5.944], [6.739, 4.906, 8.343], [4.602, 10.347, 5.979], [10.162, 10.208, 6.412], [0.714, 2.523, 7.722], [4.682, 3.587, 5.098], [3.867, 2.398, 7.441], [9.291, 3.13, 13.883], [0.63, 4.571, 12.521], [0.279, 1.008, 5.615], [8.829, 2.139, 8.938], [8.627, 8.725, 9.263], [3.622, 2.554, 5.821], [1.515, 7.802, 9.743], [5.437, 0.298, 11.841], [7.803, 7.24, 11.8], [6.201, 0.14, 6.147], [4.479, 6.776, 8.814], [2.473, 6.168, 16.752], [0.554, 1.528, 10.166], [4.22, 1.172, 8.467], [2.976, 1.016, 9.481], [7.399, 4.626, 5.21], [4.439, 8.884, 5.272], [8.222, 4.952, 7.657], [5.248, 6.187, 5.176], [5.483, 1.456, 9.426], [1.017, 6.368, 7.652], [5.783, 4.693, 5.593], [9.318, 7.638, 8.28], [1.736, 4.688, 16.575], [10.126, 4.991, 11.33], [1.733, 9.907, 11.202], [0.558, 0.31, 14.346], [2.541, 1.683, 12.003], [8.778, 4.847, 6.11], [8.31, 8.089, 13.146], [7.301, 9.563, 6.65], [8.658, 9.953, 5.871], [8.918, 6.077, 11.604], [3.953, 8.215, 12.685], [10.303, 7.266, 7.036], [7.306, 1.942, 11.186], [10.142, 0.188, 7.966], [4.367, 7.405, 7.341], [8.105, 2.927, 10.14], [7.586, 9.566, 8.252], [0.325, 8.695, 6.382], [10.347, 1.604, 8.734], [0.586, 2.57, 6.107], [9.24, 3.688, 10.958], [6.732, 8.081, 6.247], [9.858, 9.26, 10.23], [4.479, 7.665, 10.185], [8.669, 9.549, 21.888], [5.17, 6.826, 22.087], [1.671, 8.301, 23.472], [7.991, 5.921, 17.239], [3.412, 1.905, 23.896], [10.417, 0.464, 22.366], [5.163, 4.297, 21.89], [10.417, 5.713, 22.373], [10.278, 0.141, 15.781], [5.172, 8.3, 23.477], [4.952, 2.966, 11.747], [4.919, 0.915, 18.085], [6.918, 0.462, 22.374], [10.01, 0.354, 18.1], [6.916, 1.902, 23.902], [6.825, 0.304, 20.218], [10.42, 9.596, 23.84], [1.668, 6.826, 22.085], [10.325, 5.798, 14.684], [8.858, 6.55, 19.221], [1.666, 1.577, 22.081], [0.634, 7.758, 12.214], [8.664, 3.049, 23.477], [1.434, 0.713, 19.482], [3.352, 0.46, 20.225], [10.148, 3.019, 16.427], [8.908, 1.376, 16.686], [8.014, 2.909, 18.416], [1.664, 3.048, 23.474], [6.923, 9.596, 23.85], [5.9, 9.476, 14.158], [1.283, 9.186, 19.18], [3.419, 7.156, 23.896], [7.712, 0.555, 15.106], [3.867, 8.254, 19.831], [4.905, 6.694, 19.022], [0.983, 7.488, 14.178], [0.455, 9.187, 17.247], [10.416, 1.902, 23.898], [3.418, 5.713, 22.371], [8.669, 6.827, 22.086], [6.215, 9.731, 16.419], [1.862, 7.429, 19.889], [8.667, 1.579, 22.084], [0.667, 3.829, 14.592], [10.18, 0.439, 20.384], [3.422, 9.599, 23.848], [10.421, 7.154, 23.901], [1.627, 2.504, 18.6], [8.509, 9.816, 19.491], [5.175, 9.547, 21.891], [5.168, 1.575, 22.088], [7.024, 5.495, 20.109], [8.671, 8.3, 23.474], [6.917, 5.712, 22.375], [0.006, 6.787, 20.35], [3.387, 5.911, 20.121], [3.417, 0.463, 22.37], [6.907, 4.345, 23.851], [1.674, 9.548, 21.887], [3.976, 6.15, 17.394], [5.164, 3.05, 23.476], [9.452, 8.275, 18.23], [10.234, 8.075, 15.642], [5.01, 9.95, 19.607], [8.658, 4.299, 21.893], [6.922, 7.152, 23.902], [1.664, 4.297, 21.891], [8.565, 6.812, 15.506], [10.41, 4.344, 23.847], [3.413, 4.348, 23.848], [7.577, 0.055, 17.669], [1.619, 9.553, 14.323], [1.614, 7.114, 17.808], [7.469, 8.077, 19.715], [5.714, 4.254, 18.323], [4.416, 0.256, 15.61], [9.912, 0.044, 13.206], [7.444, 5.486, 14.467], [7.249, 3.012, 15.906], [0.564, 3.834, 17.864], [7.85, 10.18, 13.239], [4.11, 10.126, 13.382], [2.669, 3.925, 13.934], [7.392, 3.58, 13.92], [2.961, 3.872, 11.967], [1.173, 1.791, 14.416], [7.306, 4.236, 17.263], [3.43, 1.564, 16.869], [2.185, 0.1, 17.464], [5.402, 8.685, 17.963], [2.479, 6.88, 15.294], [6.68, 3.402, 19.943], [3.95, 5.735, 12.064], [9.942, 4.925, 18.71]]}, "structure_after_r2SCAN": {"cell_angstrom": [10.5, 10.5, 29.0], "elements": "O Si O O Si O O O Si O O O Si Si O O Si O O Si Si Si O O O O O O O Si Si O O Si O Si Si O Si O O O O O O O Si O O Si O Si O Si O Si O O O Si O O O Si O O Si Si O O O O O O Hf O O Hf O Hf O Hf O O Hf O O O O O O Hf O O Hf Hf O O Hf O Hf O O O O O O Hf Hf Hf O Hf O Hf Hf O Hf O O O O Hf O O O Hf Hf O O Hf O O O Hf O O Hf O O O Hf O O O O O O O O O O O Ga Po Po O Po Po O Ga Po O O O Po O O", "tags": "11101001111001111000000001101101110011010000100011111010011010010000101122212222121121212211212111112211211111222112112211221221122212111222122111111111111111111111111", "positions_angstrom": [[7.676, 9.356, 15.364], [0.749, 8.748, 10.79], [5.992, 6.178, 8.949], [5.727, 4.44, 7.186], [4.611, 7.247, 11.676], [9.86, 3.636, 5.786], [4.069, 10.345, 7.525], [7.686, 8.163, 10.432], [1.968, 0.996, 10.689], [6.957, 3.896, 9.573], [6.184, 6.896, 12.013], [3.89, 1.062, 5.182], [5.192, 7.603, 5.97], [5.628, 1.865, 11.078], [0.599, 5.442, 10.045], [3.144, 5.824, 9.03], [1.595, 6.355, 9.15], [2.062, 2.992, 5.535], [9.553, 6.292, 5.944], [6.739, 4.906, 8.343], [4.602, 10.347, 5.979], [10.162, 10.208, 6.412], [0.714, 2.523, 7.722], [4.682, 3.587, 5.098], [3.867, 2.398, 7.441], [9.114, 3.581, 13.833], [0.633, 4.754, 12.46], [0.279, 1.008, 5.615], [8.811, 2.093, 8.959], [8.624, 8.738, 9.248], [3.622, 2.554, 5.821], [1.541, 7.875, 9.676], [5.348, 0.541, 11.987], [7.746, 7.262, 11.782], [6.201, 0.14, 6.147], [4.479, 6.776, 8.814], [2.45, 6.756, 16.573], [0.559, 1.594, 10.165], [4.22, 1.172, 8.467], [2.937, 1.024, 9.422], [7.399, 4.626, 5.21], [4.439, 8.884, 5.272], [8.222, 4.952, 7.657], [5.248, 6.187, 5.176], [5.437, 1.498, 9.474], [1.017, 6.368, 7.652], [5.783, 4.693, 5.593], [9.318, 7.638, 8.28], [1.697, 5.29, 16.458], [10.084, 5.061, 11.273], [1.719, 9.982, 11.168], [0.285, 0.719, 14.088], [2.607, 1.748, 11.94], [8.778, 4.847, 6.11], [8.25, 8.074, 13.118], [7.301, 9.563, 6.65], [8.658, 9.953, 5.871], [8.814, 6.06, 11.538], [3.918, 8.43, 12.533], [10.303, 7.266, 7.036], [7.276, 2.031, 11.23], [10.142, 0.188, 7.966], [4.367, 7.405, 7.341], [8.122, 2.933, 10.15], [7.586, 9.566, 8.252], [0.325, 8.695, 6.382], [10.347, 1.604, 8.734], [0.586, 2.57, 6.107], [9.305, 3.702, 10.885], [6.732, 8.081, 6.247], [9.86, 9.336, 10.148], [4.471, 7.742, 10.113], [8.564, 10.412, 21.621], [5.064, 7.689, 21.82], [1.565, 9.163, 23.206], [7.601, 6.858, 17.031], [3.306, 2.768, 23.63], [10.311, 1.327, 22.1], [5.057, 5.16, 21.623], [10.311, 6.576, 22.107], [9.969, 0.617, 15.507], [5.066, 9.162, 23.21], [4.928, 3.186, 11.693], [4.876, 1.368, 17.684], [6.812, 1.325, 22.107], [9.956, 1.08, 17.841], [6.81, 2.765, 23.635], [6.723, 1.178, 19.96], [10.314, 10.458, 23.573], [1.562, 7.689, 21.818], [10.186, 6.231, 14.539], [8.686, 7.375, 18.989], [1.561, 2.439, 21.814], [0.56, 7.864, 12.105], [8.558, 3.912, 23.211], [1.336, 1.448, 19.22], [3.321, 1.234, 19.921], [10.143, 3.559, 16.282], [8.773, 2.013, 16.432], [8.013, 3.744, 18.419], [1.558, 3.911, 23.207], [6.817, 10.459, 23.583], [5.488, 9.676, 14.336], [1.23, 9.899, 18.898], [3.314, 8.019, 23.63], [7.379, 1.404, 14.772], [3.809, 8.976, 19.534], [4.882, 7.363, 18.788], [0.876, 7.874, 14.079], [0.341, 9.841, 17.027], [10.31, 2.764, 23.631], [3.312, 6.576, 22.105], [8.563, 7.689, 21.819], [6.0, 10.479, 16.255], [1.788, 8.132, 19.616], [8.561, 2.442, 21.818], [0.52, 4.23, 14.498], [10.088, 1.245, 20.123], [3.316, 10.461, 23.581], [10.315, 8.017, 23.634], [1.437, 3.288, 18.505], [8.413, 10.65, 19.288], [5.069, 10.41, 21.625], [5.062, 2.438, 21.821], [6.877, 6.349, 19.858], [8.565, 9.163, 23.208], [6.811, 6.574, 22.108], [-0.074, 7.378, 20.026], [3.299, 6.663, 19.868], [3.311, 1.325, 22.104], [6.802, 5.207, 23.584], [1.568, 10.41, 21.62], [3.959, 6.772, 17.17], [5.058, 3.913, 23.209], [9.345, 9.068, 18.085], [10.184, 8.483, 15.573], [4.954, 10.63, 19.421], [8.552, 5.162, 21.626], [6.816, 8.015, 23.635], [1.558, 5.16, 21.624], [8.451, 7.396, 15.232], [10.304, 5.207, 23.58], [3.307, 5.21, 23.581], [7.482, 0.776, 17.435], [1.38, 9.982, 14.178], [1.601, 7.781, 17.562], [7.29, 8.957, 19.52], [5.641, 4.911, 18.174], [4.32, 1.186, 15.217], [9.628, 0.286, 13.005], [7.34, 5.844, 14.502], [7.24, 3.587, 15.996], [0.412, 4.574, 17.7], [7.632, 10.293, 13.438], [3.867, 10.333, 13.299], [2.699, 4.128, 14.016], [7.212, 3.926, 13.973], [2.93, 4.023, 12.045], [0.873, 2.204, 14.069], [7.313, 5.026, 17.173], [3.387, 2.28, 16.627], [2.055, 0.9, 17.118], [5.395, 9.252, 17.65], [2.47, 7.356, 15.056], [6.633, 4.186, 19.816], [3.794, 5.899, 11.981], [9.645, 5.803, 18.095]]}, "run_times": ["melt and quench of 2 cells with the learned potential PET-MAD, 64 runs (167 atoms): 2,151 to 11,276 s each on 4 vCPUs (AMD EPYC, Intel Xeon).", "r²SCAN relaxation, 127 runs (167 atoms): 520 to 3,984 s each on 16 vCPUs (AMD EPYC, Intel Xeon).", "HSE06 single point, 4 runs (167 atoms): 663 to 1,108 s each on 16 vCPUs (AMD EPYC, Intel Xeon)."]}